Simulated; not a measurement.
{"series": "OH on the dangling bonds in a stack of Si₃N₄ on the polar faces of Al₀.₂₅Ga₀.₇₅N", "what_changes": "the site", "about": "These values are gathered from the members' own records, and the series may have further members that aren't given here. A pair of members is compared in the methods that have both. The methods disagree on it if two put it in opposite orders, each by more than any stated margin, and it's otherwise too close to tell if one is within that margin. Signs are counted likewise. A percentage is null where the mean size is within the margin. Agreement between methods doesn't show that they're right.", "quantities": [{"quantity": "the binding energy against the free atoms or radicals, in eV, with the Fermi level at mid-gap in Al₀.₂₅Ga₀.₇₅N", "methods_and_checks": ["Plane-wave PAW DFT, with waves that fade out about a cutoff of 510 eV and end at 561, the one k-point (¼, ¼, ¼) and 0.01 eV of Gaussian smearing. The meta-GGA r²SCAN and the screened hybrid HSE06 each relaxed all the atoms, at a fixed lattice. The learned potential PET-MAD proposed the forms. Each defect is in its lowest held charge, and a group such as OH is whole unless a note says otherwise. A layer's band edges are calculated apart, in the same functional on a k-mesh, and lined up by the potential at its inner atoms. They are the bulk material's, and lack a thin layer's confinement, though a monolayer's are those of the lone sheet. A crystal's have r²SCAN's shift from spin–orbit coupling, which nothing else has, and a glass's lie in the tails of its bands. Against 10 measured activation energies of H₂'s reaction with dangling bonds and of the H's loss, with zero-point terms, HSE06 was 0.35 eV off on average (16% of their size). That missed our marks, but beat predicting no change between like cases. The others' mean misses were: HISS 0.36 eV (17%), r²SCAN 0.39 eV (18%). At the Si and Ge of a channel, its barriers counted from H₂ in the gas were on average 0.33 eV too low (21%), and its energies to free an H atom 0.48 eV too high (18%). Some of the measured barriers count from H₂ dissolved in the oxide, which could move that first error by 0.1 eV (6%) either way. Those are all in Si, SiGe, SiC or SiO₂, and no other material's, passivant's or step's energy was checked. r²SCAN's anharmonic X–H stretches were on average 2.6% from 12 measured ones, some of them on free surfaces. That failed our check, as it did no better between like cases than predicting no change. Against 10 measured levels of dangling bonds at Si and SiC under SiO₂, HSE06 was 0.58 eV off on average (28% of the gap). That failed our check, as it did no better between like cases than predicting no change. On Si its +1/0 levels were on average 0.31 eV too low (28%), and its 0/−1 levels 0.13 eV too high (12%). On SiC those of a C adatom over a second-layer C, which may not be the measured centre, were 2.01 eV too high (62%). On the hollow site, which was tried afterwards, its +1/0 level was 0.43 eV too low (13%), and its 0/−1 level 0.92 eV too high (28%). Against 46 measured levels of main-group defects in bulk crystals, placed in the middle of such stacks' channels, HSE06 gave a value for 43, and was 0.13 eV off on average (7% of the gap). That missed our marks, but beat predicting no change between like cases. Against 24 measured levels of transition metals placed likewise, HSE06 was 0.18 eV off on average (13% of the gap). That passed our check. Against 9 measured levels in insulators, which are less surely assigned, HSE06 gave a value for 7, and was 0.54 eV off on average (8% of the insulator's calculated gap), mostly too low. That missed our marks, but beat predicting no change between like cases. Against 36 measured valence offsets at insulators, HSE06 was 0.73 eV off on average (36% of their size), mostly too low. That missed our marks, but beat predicting no change between like cases. HSE06's isotropic hyperfine couplings were a median of 22% from 9 measured ones. That missed our marks, but beat predicting no change between like cases. For Si₃N₄ on the polar faces of Al₀.₂₅Ga₀.₇₅N, the HSE06 barrier for holes from Al₀.₂₅Ga₀.₇₅N into amorphous Si₃N₄, at its (0001) face, is 0.83 eV (19% of the latter layer's calculated gap) under one laboratory's measurement. For Si₃N₄ on the polar faces of Al₀.₂₅Ga₀.₇₅N, the HSE06 barrier for electrons from Al₀.₂₅Ga₀.₇₅N into amorphous Si₃N₄, at its (0001) face, is 0.70 eV (94%) over one laboratory's measurement. At the nitride's K centre (a dangling bond on Si with three N behind it), HSE06 had the neutral's spin on that Si, as measured, at 6 of 6 sites, and the measured negative U at 2 of 6 sites (with no value at 1). The mean of its two levels was 1.22 eV too low (27% of the gap). This is no independent check. "], "members": [{"member": "a dangling bond on Al, backed by three N, at H159, 0.7 Å into the Al₀.₂₅Ga₀.₇₅N from interface 1, the metal face, (0001), of Al₀.₂₅Ga₀.₇₅N under Si₃N₄", "note": "At mid-gap HSE06 has the charge +1 when bare, and 0 with the passivant. The stack was built round an H atom at this site, so a larger passivant may have less room than one that was there as the insulator grew.", "HSE06": 4.03, "HISS": 4.2, "r²SCAN": 4.46}, {"member": "a dangling bond on Ga, backed by three N, at H160, 0.6 Å into the Al₀.₂₅Ga₀.₇₅N from interface 1, the metal face, (0001), of Al₀.₂₅Ga₀.₇₅N under Si₃N₄", "note": "At mid-gap HSE06 has the charge +1 when bare, and 0 with the passivant. The stack was built round an H atom at this site, so a larger passivant may have less room than one that was there as the insulator grew. In HSE06 the passivant isn't only a cap, as it also bonds to other atoms: in charge +2, +1 and 0, Si201. Such a charge's energies aren't those of one bond. Bare: In HSE06's charge −1 every held start rebonded, so that the defect left the site at which it was made, or spread into the glass. A level to a charge that stayed includes that rearrangement, which needn't be undone when the carrier returns. ", "HSE06": 4.34, "HISS": 4.44, "r²SCAN": 4.77}, {"member": "a dangling bond on N, backed by three Ga, at H174, 1.0 Å into the Al₀.₂₅Ga₀.₇₅N from interface 2, the N face, (000-1), of Al₀.₂₅Ga₀.₇₅N under Si₃N₄", "note": "At mid-gap HSE06 has the charge −1 when bare, and 0 with the passivant. The stack was built round an H atom at this site, so a larger passivant may have less room than one that was there as the insulator grew. With the passivant: In r²SCAN charge 0 lies 0.57 eV lower, by its relaxation alone, once the defect has moved to a site nearby, which isn't counted here.", "HSE06": 1.74, "HISS": 1.7, "r²SCAN": 1.66}, {"member": "a dangling bond on N, backed by two Al and one Ga, at H162, 1.0 Å into the Al₀.₂₅Ga₀.₇₅N from interface 2, the N face, (000-1), of Al₀.₂₅Ga₀.₇₅N under Si₃N₄", "note": "At mid-gap HSE06 has the charge −1 when bare, and 0 with the passivant. The stack was built round an H atom at this site, so a larger passivant may have less room than one that was there as the insulator grew.", "HSE06": 2.53, "HISS": 2.49, "r²SCAN": 2.46}, {"member": "a dangling bond on N, backed by two Ga and one Al, at H163, 1.1 Å into the Al₀.₂₅Ga₀.₇₅N from interface 2, the N face, (000-1), of Al₀.₂₅Ga₀.₇₅N under Si₃N₄", "note": "At mid-gap HSE06 has the charge −1 when bare, and 0 with the passivant. The stack was built round an H atom at this site, so a larger passivant may have less room than one that was there as the insulator grew. In HSE06's charge +1 the group has come apart, as H294 has left it. With the passivant: In HSE06's charge +1 every held start rebonded, so that the defect left the site at which it was made, or spread into the glass. A level to a charge that stayed includes that rearrangement, which needn't be undone when the carrier returns.", "HSE06": 2.01, "HISS": 1.96, "r²SCAN": 1.9}, {"member": "a dangling bond on N, backed by two Si and one Al, at H154, 1.1 Å into the amorphous Si₃N₄ from interface 1, the metal face, (0001), of Al₀.₂₅Ga₀.₇₅N under Si₃N₄", "note": "At mid-gap HSE06 has the charge −1 when bare, and 0 with the passivant. The stack was built round an H atom at this site, so a larger passivant may have less room than one that was there as the insulator grew. With the passivant: In r²SCAN charge 0 lies 0.80 eV lower, by its relaxation alone, once the defect has moved to a site nearby, which isn't counted here.", "HSE06": 1.13, "HISS": 1.11, "r²SCAN": 1.06}, {"member": "a dangling bond on Si, backed by three N, at H168, 1.0 Å into the amorphous Si₃N₄ from interface 2, the N face, (000-1), of Al₀.₂₅Ga₀.₇₅N under Si₃N₄", "note": "At mid-gap HSE06 has the charge +1 when bare, and 0 with the passivant. The stack was built round an H atom at this site, so a larger passivant may have less room than one that was there as the insulator grew.", "HSE06": 4.17, "HISS": 4.44, "r²SCAN": 4.56}], "agreement": {"margin": 0.05, "all methods": {"on_each_member's_sign": {"agree": 7, "disagree": 0}, "on_each_pair's_order": {"agree": 20, "disagree": 0, "too_close_to_tell": 1}}, "HISS against HSE06": {"on_each_member's_sign": {"agree": 7, "disagree": 0}, "on_each_pair's_order": {"agree": 20, "disagree": 0, "too_close_to_tell": 1}, "mean_difference": 0.0557, "mean_absolute_difference_as_percent_of_the_mean_size": 3.5, "mean_absolute_difference_in_changes_between_members_as_percent_of_their_mean_size": 9.2}, "r²SCAN against HSE06": {"on_each_member's_sign": {"agree": 7, "disagree": 0}, "on_each_pair's_order": {"agree": 21, "disagree": 0}, "mean_difference": 0.131, "mean_absolute_difference_as_percent_of_the_mean_size": 7.9, "mean_absolute_difference_in_changes_between_members_as_percent_of_their_mean_size": 18.8}}}, {"quantity": "the energy that passivation takes up, in eV, with atoms exchanged with their elements and the Fermi level at mid-gap in Al₀.₂₅Ga₀.₇₅N", "methods_and_checks": ["Plane-wave PAW DFT, with waves that fade out about a cutoff of 510 eV and end at 561, the one k-point (¼, ¼, ¼) and 0.01 eV of Gaussian smearing. The meta-GGA r²SCAN and the screened hybrid HSE06 each relaxed all the atoms, at a fixed lattice. The learned potential PET-MAD proposed the forms. Each defect is in its lowest held charge, and a group such as OH is whole unless a note says otherwise. A layer's band edges are calculated apart, in the same functional on a k-mesh, and lined up by the potential at its inner atoms. They are the bulk material's, and lack a thin layer's confinement, though a monolayer's are those of the lone sheet. A crystal's have r²SCAN's shift from spin–orbit coupling, which nothing else has, and a glass's lie in the tails of its bands. Against 10 measured activation energies of H₂'s reaction with dangling bonds and of the H's loss, with zero-point terms, HSE06 was 0.35 eV off on average (16% of their size). That missed our marks, but beat predicting no change between like cases. The others' mean misses were: HISS 0.36 eV (17%), r²SCAN 0.39 eV (18%). At the Si and Ge of a channel, its barriers counted from H₂ in the gas were on average 0.33 eV too low (21%), and its energies to free an H atom 0.48 eV too high (18%). Some of the measured barriers count from H₂ dissolved in the oxide, which could move that first error by 0.1 eV (6%) either way. Those are all in Si, SiGe, SiC or SiO₂, and no other material's, passivant's or step's energy was checked. r²SCAN's anharmonic X–H stretches were on average 2.6% from 12 measured ones, some of them on free surfaces. That failed our check, as it did no better between like cases than predicting no change. Against 10 measured levels of dangling bonds at Si and SiC under SiO₂, HSE06 was 0.58 eV off on average (28% of the gap). That failed our check, as it did no better between like cases than predicting no change. On Si its +1/0 levels were on average 0.31 eV too low (28%), and its 0/−1 levels 0.13 eV too high (12%). On SiC those of a C adatom over a second-layer C, which may not be the measured centre, were 2.01 eV too high (62%). On the hollow site, which was tried afterwards, its +1/0 level was 0.43 eV too low (13%), and its 0/−1 level 0.92 eV too high (28%). Against 46 measured levels of main-group defects in bulk crystals, placed in the middle of such stacks' channels, HSE06 gave a value for 43, and was 0.13 eV off on average (7% of the gap). That missed our marks, but beat predicting no change between like cases. Against 24 measured levels of transition metals placed likewise, HSE06 was 0.18 eV off on average (13% of the gap). That passed our check. Against 9 measured levels in insulators, which are less surely assigned, HSE06 gave a value for 7, and was 0.54 eV off on average (8% of the insulator's calculated gap), mostly too low. That missed our marks, but beat predicting no change between like cases. Against 36 measured valence offsets at insulators, HSE06 was 0.73 eV off on average (36% of their size), mostly too low. That missed our marks, but beat predicting no change between like cases. HSE06's isotropic hyperfine couplings were a median of 22% from 9 measured ones. That missed our marks, but beat predicting no change between like cases. For Si₃N₄ on the polar faces of Al₀.₂₅Ga₀.₇₅N, the HSE06 barrier for holes from Al₀.₂₅Ga₀.₇₅N into amorphous Si₃N₄, at its (0001) face, is 0.83 eV (19% of the latter layer's calculated gap) under one laboratory's measurement. For Si₃N₄ on the polar faces of Al₀.₂₅Ga₀.₇₅N, the HSE06 barrier for electrons from Al₀.₂₅Ga₀.₇₅N into amorphous Si₃N₄, at its (0001) face, is 0.70 eV (94%) over one laboratory's measurement. At the nitride's K centre (a dangling bond on Si with three N behind it), HSE06 had the neutral's spin on that Si, as measured, at 6 of 6 sites, and the measured negative U at 2 of 6 sites (with no value at 1). The mean of its two levels was 1.22 eV too low (27% of the gap). This is no independent check. "], "members": [{"member": "a dangling bond on Al, backed by three N, at H159, 0.7 Å into the Al₀.₂₅Ga₀.₇₅N from interface 1, the metal face, (0001), of Al₀.₂₅Ga₀.₇₅N under Si₃N₄", "note": "At mid-gap HSE06 has the charge +1 when bare, and 0 with the passivant. The stack was built round an H atom at this site, so a larger passivant may have less room than one that was there as the insulator grew.", "HSE06": -3.64, "HISS": -3.97, "r²SCAN": -4.01}, {"member": "a dangling bond on Ga, backed by three N, at H160, 0.6 Å into the Al₀.₂₅Ga₀.₇₅N from interface 1, the metal face, (0001), of Al₀.₂₅Ga₀.₇₅N under Si₃N₄", "note": "At mid-gap HSE06 has the charge +1 when bare, and 0 with the passivant. The stack was built round an H atom at this site, so a larger passivant may have less room than one that was there as the insulator grew. In HSE06 the passivant isn't only a cap, as it also bonds to other atoms: in charge +2, +1 and 0, Si201. Such a charge's energies aren't those of one bond. Bare: In HSE06's charge −1 every held start rebonded, so that the defect left the site at which it was made, or spread into the glass. A level to a charge that stayed includes that rearrangement, which needn't be undone when the carrier returns. ", "HSE06": -3.95, "HISS": -4.22, "r²SCAN": -4.32}, {"member": "a dangling bond on N, backed by three Ga, at H174, 1.0 Å into the Al₀.₂₅Ga₀.₇₅N from interface 2, the N face, (000-1), of Al₀.₂₅Ga₀.₇₅N under Si₃N₄", "note": "At mid-gap HSE06 has the charge −1 when bare, and 0 with the passivant. The stack was built round an H atom at this site, so a larger passivant may have less room than one that was there as the insulator grew. With the passivant: In r²SCAN charge 0 lies 0.57 eV lower, by its relaxation alone, once the defect has moved to a site nearby, which isn't counted here.", "HSE06": -1.36, "HISS": -1.47, "r²SCAN": -1.21}, {"member": "a dangling bond on N, backed by two Al and one Ga, at H162, 1.0 Å into the Al₀.₂₅Ga₀.₇₅N from interface 2, the N face, (000-1), of Al₀.₂₅Ga₀.₇₅N under Si₃N₄", "note": "At mid-gap HSE06 has the charge −1 when bare, and 0 with the passivant. The stack was built round an H atom at this site, so a larger passivant may have less room than one that was there as the insulator grew.", "HSE06": -2.14, "HISS": -2.26, "r²SCAN": -2.01}, {"member": "a dangling bond on N, backed by two Ga and one Al, at H163, 1.1 Å into the Al₀.₂₅Ga₀.₇₅N from interface 2, the N face, (000-1), of Al₀.₂₅Ga₀.₇₅N under Si₃N₄", "note": "At mid-gap HSE06 has the charge −1 when bare, and 0 with the passivant. The stack was built round an H atom at this site, so a larger passivant may have less room than one that was there as the insulator grew. In HSE06's charge +1 the group has come apart, as H294 has left it. With the passivant: In HSE06's charge +1 every held start rebonded, so that the defect left the site at which it was made, or spread into the glass. A level to a charge that stayed includes that rearrangement, which needn't be undone when the carrier returns.", "HSE06": -1.62, "HISS": -1.73, "r²SCAN": -1.45}, {"member": "a dangling bond on N, backed by two Si and one Al, at H154, 1.1 Å into the amorphous Si₃N₄ from interface 1, the metal face, (0001), of Al₀.₂₅Ga₀.₇₅N under Si₃N₄", "note": "At mid-gap HSE06 has the charge −1 when bare, and 0 with the passivant. The stack was built round an H atom at this site, so a larger passivant may have less room than one that was there as the insulator grew. With the passivant: In r²SCAN charge 0 lies 0.80 eV lower, by its relaxation alone, once the defect has moved to a site nearby, which isn't counted here.", "HSE06": -0.74, "HISS": -0.88, "r²SCAN": -0.61}, {"member": "a dangling bond on Si, backed by three N, at H168, 1.0 Å into the amorphous Si₃N₄ from interface 2, the N face, (000-1), of Al₀.₂₅Ga₀.₇₅N under Si₃N₄", "note": "At mid-gap HSE06 has the charge +1 when bare, and 0 with the passivant. The stack was built round an H atom at this site, so a larger passivant may have less room than one that was there as the insulator grew.", "HSE06": -3.78, "HISS": -4.22, "r²SCAN": -4.11}], "agreement": {"margin": 0.05, "all methods": {"on_each_member's_sign": {"agree": 7, "disagree": 0}, "on_each_pair's_order": {"agree": 20, "disagree": 0, "too_close_to_tell": 1}}, "HISS against HSE06": {"on_each_member's_sign": {"agree": 7, "disagree": 0}, "on_each_pair's_order": {"agree": 20, "disagree": 0, "too_close_to_tell": 1}, "mean_difference": -0.217, "mean_absolute_difference_as_percent_of_the_mean_size": 8.8, "mean_absolute_difference_in_changes_between_members_as_percent_of_their_mean_size": 9.6}, "r²SCAN against HSE06": {"on_each_member's_sign": {"agree": 7, "disagree": 0}, "on_each_pair's_order": {"agree": 21, "disagree": 0}, "mean_difference": -0.07, "mean_absolute_difference_as_percent_of_the_mean_size": 9.6, "mean_absolute_difference_in_changes_between_members_as_percent_of_their_mean_size": 18.9}}}]}